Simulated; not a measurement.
{"material": "amorphous Hf₀.₈Si₀.₂O₂ on Si₃Ge", "family": "amorphous insulators on silicon, germanium and other cubic channels", "design": {"channel": "Si3Ge", "host": "Hf", "guest": "Si", "share": 0.2, "nitrogen": 0}, "what": "one periodic stack of amorphous Hf₀.₈Si₀.₂O₂ and Si₃Ge(001), with two interfaces", "formula": "Hf32Ge24O96Si72", "method": "A stack is periodic, with two abrupt interfaces on Si₃Ge(001), and has no native oxide, interlayer, hydrogen or fixed charge. The insulator has just enough extra anions to take the electrons of the faces' cut bonds. The channel is an unstrained, ordered cell of eight atoms, and not a random alloy. The insulator was melted and quenched between the faces by the learned potential PET-MAD, with every mass set to 25 u, under restraints that keep the channel whole, its back bonds free of anions, the anions apart and the film unpolarised. Then r²SCAN relaxed it for up to about eight steps at one k-point, with the channel's inner planes held, and lined up the two sides by the potentials at their atoms. The insulator's edges are medians over 6 cells of the glass alone, which PET-MAD quenched and r²SCAN relaxed. They are from PBE0 with 1/ε∞ of exact exchange, in one snapshot of PET-MAD's zero-point and 300 K vibrations. The channel's edges are HSE06's at r²SCAN's lattice, with the valence edge raised as spin–orbit coupling raises r²SCAN's. The code is our DFT code, but for the channel's lattice and spin–orbit shift and the glass's ε∞, which are VASP's.", "check_against_measurements": {"summary": "This method failed its check, against internal photoemission from one group on 12 channels and photoemission from seven groups on silicon. Between channels, a change in the insulator's conduction edge over the channel's valence edge was 0.68 eV off (root mean square), where 0.5 was allowed and predicting no change gives 0.70. A change of insulator was 0.69 eV off for electrons, against 0.64, and 0.87 for holes, against 0.92. Without silica, both were about twice as far off as predicting no change. Against internal photoemission, the conduction edges of insulators other than silica lay 0.5 eV too low on silicon, on average, and 0.5 eV too high on germanium. Barriers for holes were 0.7 eV too high on average, and Al₂O₃'s and HfO₂'s on silicon 0.9 to 2.3 eV too high. Nine of the alloy channels weren't compared, SiGe among them. The channel's gap, which the barrier for electrons subtracts, is unchecked, as are the density, the permittivity and the bonds.", "properties": {}}, "caveats": ["The potential feels no long-range field, and it sets where the ions near the interface end up, and so the interface's dipole. Melting eight pairs again in r²SCAN moved their mean barriers by up to 0.7 eV, and the standard errors leave that out.", "A stack has a gap if r²SCAN gives it over 0.3 eV at its one k-point. The others are averaged in, and the mean is unsound if they are the majority.", "By our own rule, a cell is partly crystallised if its cations' strongest Bragg peak is over half a perfect crystal's. Glassy ones have 0.15 to 0.4 of it, and some lie between.", "The hybrid's gaps of these glasses can miss those of real films by about 2 eV either way. Silica's is 9.9 eV against a measured 8.9 (Afanas'ev and Stesmans, 2000)."], "against_photoemission": "This very pair wasn't compared. In the check's Hf₀.₇Si₀.₃O₂ on Si, the insulator's conduction edge over the channel's valence edge is 0.37 eV below the median of 2 series of measurements (whose values span 0.5 eV), and the barrier for holes is 1.20 eV above the median of 2 series of measurements (whose values span 0.6 eV). In the check's Hf₀.₉Si₀.₁O₂ on Si, the insulator's conduction edge over the channel's valence edge is 0.25 eV below one group's measured value, and the barrier for holes is 0.63 eV above one group's measured value. This design may miss by another amount.", "this_stack": {"electron_barrier_ev": 1.797, "hole_barrier_ev": 3.885, "r2scan_gap_at_one_k_point_ev": 1.045}, "mean_of_all_stacks": {"electron_barrier_ev": 2.032, "hole_barrier_ev": 3.651, "percent_with_a_gap": 100.0}, "partly_crystallised": false, "strongest_bragg_peak_of_the_cations": 0.191, "mean_atom_of_the_channel_faces": {"bonds_to_insulator_anions": 2.062, "bonds_to_insulator_cations": 0.0, "bonds_along_the_face": 0.0, "share_with_under_four_bonds": 0.0}, "largest_force_left_ev_angstrom": 0.1, "quench_ps": 13.8, "structure_from_learned_potential": {"lattice_angstrom": [[10.99, 0.0, 0.0], [0.0, 10.99, 0.0], [0.0, 0.0, 31.752]], "sites_fractional": [["Si", 0.9778, 0.9903, 0.4363], ["Si", 0.2892, 0.2687, 0.4277], ["Si", 0.049, 0.5314, 0.441], ["Si", 0.2515, 0.7419, 0.4384], ["Si", 0.5322, 0.0293, 0.4413], ["Si", 0.733, 0.2365, 0.4332], ["Si", 0.4723, 0.4856, 0.428], ["Si", 0.7882, 0.7736, 0.4366], ["Ge", 0.129, 0.3761, 0.3929], ["Si", 0.3963, 0.1245, 0.3895], ["Ge", 0.1298, 0.8803, 0.3957], ["Si", 0.3748, 0.635, 0.3884], ["Ge", 0.6253, 0.3767, 0.3899], ["Si", 0.8751, 0.1282, 0.3909], ["Ge", 0.6305, 0.8757, 0.396], ["Si", 0.8948, 0.6291, 0.3951], ["Si", 0.0009, 0.2523, 0.348], ["Ge", 0.2551, 0.0031, 0.3486], ["Si", 0.0075, 0.7542, 0.3482], ["Ge", 0.2503, 0.5037, 0.3459], ["Si", 0.5056, 0.2527, 0.3446], ["Ge", 0.7504, 0.001, 0.3472], ["Si", 0.5055, 0.7555, 0.3478], ["Ge", 0.7593, 0.5069, 0.3491], ["Si", 0.1236, 0.1264, 0.3029], ["Si", 0.3764, 0.3736, 0.3029], ["Si", 0.1236, 0.6264, 0.3029], ["Si", 0.3764, 0.8736, 0.3029], ["Si", 0.6236, 0.1264, 0.3029], ["Si", 0.8764, 0.3736, 0.3029], ["Si", 0.6236, 0.6264, 0.3029], ["Si", 0.8764, 0.8736, 0.3029], ["Si", 0.9986, 0.0014, 0.2605], ["Si", 0.2514, 0.2486, 0.2605], ["Si", 0.9986, 0.5014, 0.2605], ["Si", 0.2514, 0.7486, 0.2605], ["Si", 0.4986, 0.0014, 0.2605], ["Si", 0.7514, 0.2486, 0.2605], ["Si", 0.4986, 0.5014, 0.2605], ["Si", 0.7514, 0.7486, 0.2605], ["Ge", 0.1236, 0.3736, 0.2173], ["Si", 0.3764, 0.1264, 0.2173], ["Ge", 0.1236, 0.8736, 0.2173], ["Si", 0.3764, 0.6264, 0.2173], ["Ge", 0.6236, 0.3736, 0.2173], ["Si", 0.8764, 0.1264, 0.2173], ["Ge", 0.6236, 0.8736, 0.2173], ["Si", 0.8764, 0.6264, 0.2173], ["Si", 0.9986, 0.2486, 0.1731], ["Ge", 0.2514, 0.0014, 0.1731], ["Si", 0.9986, 0.7486, 0.1731], ["Ge", 0.2514, 0.5014, 0.1731], ["Si", 0.4986, 0.2486, 0.1731], ["Ge", 0.7514, 0.0014, 0.1731], ["Si", 0.4986, 0.7486, 0.1731], ["Ge", 0.7514, 0.5014, 0.1731], ["Si", 0.1236, 0.1264, 0.1298], ["Si", 0.3764, 0.3736, 0.1298], ["Si", 0.1236, 0.6264, 0.1298], ["Si", 0.3764, 0.8736, 0.1298], ["Si", 0.6236, 0.1264, 0.1298], ["Si", 0.8764, 0.3736, 0.1298], ["Si", 0.6236, 0.6264, 0.1298], ["Si", 0.8764, 0.8736, 0.1298], ["Si", 0.9978, 0.005, 0.0879], ["Si", 0.2532, 0.2463, 0.0848], ["Si", 0.0048, 0.4954, 0.0849], ["Si", 0.2498, 0.7439, 0.0887], ["Si", 0.5047, 0.999, 0.0863], ["Si", 0.7533, 0.2477, 0.0894], ["Si", 0.4999, 0.5009, 0.089], ["Si", 0.747, 0.7513, 0.0867], ["Ge", 0.1299, 0.3623, 0.0355], ["Si", 0.3878, 0.127, 0.043], ["Ge", 0.1191, 0.8698, 0.0487], ["Si", 0.3722, 0.6175, 0.0455], ["Ge", 0.6037, 0.3501, 0.0495], ["Si", 0.8763, 0.1305, 0.0444], ["Ge", 0.621, 0.8707, 0.0389], ["Si", 0.866, 0.6179, 0.0466], ["Si", 0.9697, 0.2637, 0.9957], ["Ge", 0.2746, 0.969, 0.0074], ["Si", 0.9821, 0.754, 0.0087], ["Ge", 0.3016, 0.4622, 0.9917], ["Si", 0.4974, 0.2195, 0.9862], ["Ge", 0.7318, 0.0352, 0.9975], ["Si", 0.4715, 0.7512, 0.0007], ["Ge", 0.7425, 0.4702, 0.006], ["O", 0.0538, 0.4971, 0.9283], ["Hf", 0.9054, 0.849, 0.6365], ["O", 0.8812, 0.8835, 0.4511], ["Hf", 0.8942, 0.3934, 0.8169], ["O", 0.2332, 0.5125, 0.8413], ["O", 0.4828, 0.1872, 0.6363], ["O", 0.1525, 0.6351, 0.4494], ["Hf", 0.5881, 0.7863, 0.6085], ["Hf", 0.8318, 0.9877, 0.8165], ["Hf", 0.1749, 0.4122, 0.8891], ["O", 0.9412, 0.5535, 0.7998], ["O", 0.6936, 0.4838, 0.9504], ["O", 0.9806, 0.4511, 0.71], ["Hf", 0.6726, 0.9324, 0.7203], ["O", 0.7413, 0.8537, 0.7739], ["Hf", 0.605, 0.1867, 0.8797], ["Hf", 0.1096, 0.1556, 0.8136], ["Si", 0.2834, 0.4146, 0.8064], ["O", 0.0997, 0.7369, 0.9008], ["O", 0.5453, 0.0246, 0.7595], ["O", 0.6379, 0.4914, 0.6826], ["Hf", 0.6495, 0.2052, 0.7535], ["O", 0.3052, 0.0022, 0.8107], ["O", 0.2707, 0.0165, 0.6347], ["Hf", 0.5925, 0.4456, 0.8287], ["Hf", 0.3986, 0.2768, 0.6808], ["O", 0.8933, 0.8308, 0.9783], ["O", 0.5036, 0.2825, 0.7302], ["O", 0.4909, 0.8589, 0.8325], ["O", 0.0229, 0.4886, 0.4894], ["Si", 0.3206, 0.695, 0.704], ["O", 0.9039, 0.2254, 0.6289], ["O", 0.8278, 0.6303, 0.7267], ["O", 0.5703, 0.8801, 0.6666], ["Hf", 0.1288, 0.8856, 0.8666], ["O", 0.1364, 0.5485, 0.5667], ["O", 0.2175, 0.0358, 0.9613], ["O", 0.8364, 0.0154, 0.6141], ["O", 0.9899, 0.1992, 0.9503], ["O", 0.763, 0.7687, 0.6107], ["O", 0.4803, 0.9805, 0.4862], ["O", 0.5288, 0.7496, 0.5454], ["Si", 0.5055, 0.5395, 0.6666], ["Hf", 0.0226, 0.6318, 0.7156], ["O", 0.7871, 0.0135, 0.944], ["O", 0.6615, 0.6202, 0.8066], ["Si", 0.096, 0.861, 0.7749], ["Hf", 0.103, 0.3124, 0.7281], ["O", 0.0343, 0.8152, 0.5897], ["Hf", 0.615, 0.7457, 0.8541], ["O", 0.8371, 0.9257, 0.6911], ["O", 0.0061, 0.1538, 0.7068], ["O", 0.7691, 0.4584, 0.861], ["O", 0.3774, 0.8564, 0.9853], ["O", 0.5354, 0.5903, 0.8737], ["Hf", 0.1521, 0.9608, 0.5916], ["O", 0.4546, 0.3696, 0.9794], ["O", 0.9266, 0.1468, 0.8395], ["O", 0.1671, 0.7974, 0.8135], ["O", 0.1974, 0.6518, 0.7285], ["O", 0.0531, 0.9744, 0.6499], ["Si", 0.0346, 0.6429, 0.9317], ["Hf", 0.3886, 0.8843, 0.5295], ["Hf", 0.7804, 0.4521, 0.7154], ["O", 0.3136, 0.505, 0.9355], ["O", 0.25, 0.1952, 0.4692], ["O", 0.9288, 0.4323, 0.559], ["O", 0.8075, 0.1883, 0.5542], ["O", 0.1263, 0.3185, 0.5354], ["O", 0.5127, 0.5528, 0.4712], ["O", 0.1867, 0.1514, 0.7562], ["O", 0.7924, 0.3149, 0.4717], ["O", 0.6543, 0.8, 0.9111], ["O", 0.0156, 0.6947, 0.6578], ["O", 0.8057, 0.793, 0.8464], ["Hf", 0.8211, 0.6912, 0.7877], ["O", 0.5254, 0.6341, 0.6285], ["O", 0.0273, 0.9695, 0.8035], ["Hf", 0.1406, 0.15, 0.5138], ["O", 0.3054, 0.9114, 0.8865], ["O", 0.5419, 0.362, 0.8869], ["O", 0.7258, 0.0471, 0.8638], ["O", 0.7419, 0.7077, 0.4799], ["O", 0.1706, 0.9232, 0.7363], ["Hf", 0.8551, 0.4324, 0.9153], ["O", 0.4295, 0.4286, 0.8052], ["Si", 0.0621, 0.4501, 0.538], ["O", 0.2366, 0.2757, 0.9212], ["Si", 0.8961, 0.1325, 0.5894], ["O", 0.3625, 0.0731, 0.7013], ["O", 0.3816, 0.8143, 0.7269], ["O", 0.2611, 0.8092, 0.5754], ["Si", 0.3947, 0.9574, 0.8485], ["O", 0.9521, 0.9401, 0.8881], ["O", 0.621, 0.2487, 0.8204], ["Hf", 0.5093, 0.5049, 0.9291], ["O", 0.8756, 0.3795, 0.9832], ["O", 0.253, 0.0241, 0.5404], ["O", 0.64, 0.1733, 0.9903], ["O", 0.024, 0.0613, 0.4781], ["O", 0.4164, 0.4319, 0.652], ["O", 0.7326, 0.3997, 0.7753], ["Hf", 0.7928, 0.3541, 0.5318], ["O", 0.0305, 0.0924, 0.5694], ["Hf", 0.1637, 0.0645, 0.6912], ["Hf", 0.373, 0.9742, 0.7529], ["O", 0.4827, 0.9362, 0.5884], ["O", 0.7852, 0.2731, 0.7099], ["O", 0.6711, 0.4804, 0.5425], ["O", 0.0105, 0.2918, 0.7836], ["O", 0.4353, 0.6018, 0.7063], ["O", 0.1464, 0.0787, 0.8726], ["O", 0.9877, 0.7728, 0.7583], ["O", 0.9905, 0.3659, 0.8715], ["O", 0.4503, 0.0823, 0.8682], ["O", 0.3774, 0.3801, 0.4434], ["Hf", 0.1594, 0.6858, 0.6064], ["O", 0.3112, 0.7909, 0.4821], ["O", 0.2753, 0.7069, 0.6549], ["O", 0.2284, 0.2918, 0.8334], ["O", 0.6643, 0.0955, 0.6941], ["O", 0.8864, 0.6435, 0.9224], ["O", 0.2265, 0.4096, 0.7595], ["Hf", 0.8485, 0.1226, 0.677], ["O", 0.7839, 0.0792, 0.7666], ["O", 0.4664, 0.1615, 0.9397], ["O", 0.5142, 0.6539, 0.9658], ["O", 0.2131, 0.2518, 0.6802], ["O", 0.6363, 0.1342, 0.4518], ["Hf", 0.8959, 0.1213, 0.9027], ["Hf", 0.617, 0.6237, 0.5121], ["Hf", 0.2945, 0.1123, 0.9135], ["O", 0.7712, 0.2573, 0.9075], ["Hf", 0.453, 0.0183, 0.6437], ["Hf", 0.8262, 0.8317, 0.9184], ["O", 0.0758, 0.6726, 0.9798]]}, "structure_after_r2scan": {"lattice_angstrom": [[10.99, 0.0, 0.0], [0.0, 10.99, 0.0], [0.0, 0.0, 31.752]], "sites_fractional": [["Si", 0.9704, 0.9907, 0.4328], ["Si", 0.2843, 0.2699, 0.4269], ["Si", 0.0403, 0.5318, 0.4379], ["Si", 0.2437, 0.7403, 0.435], ["Si", 0.5237, 0.0283, 0.439], ["Si", 0.7258, 0.2337, 0.4309], ["Si", 0.4666, 0.4864, 0.4257], ["Si", 0.7826, 0.773, 0.4348], ["Ge", 0.1227, 0.374, 0.3928], ["Si", 0.3904, 0.1258, 0.389], ["Ge", 0.125, 0.8818, 0.3944], ["Si", 0.3708, 0.6352, 0.3867], ["Ge", 0.621, 0.3776, 0.3893], ["Si", 0.8695, 0.1289, 0.3891], ["Ge", 0.6236, 0.8737, 0.3957], ["Si", 0.8891, 0.6295, 0.3938], ["Si", 0.9985, 0.2508, 0.3469], ["Ge", 0.2536, 0.0029, 0.3475], ["Si", 0.0049, 0.753, 0.3473], ["Ge", 0.2472, 0.5011, 0.3454], ["Si", 0.5033, 0.2511, 0.3442], ["Ge", 0.7466, 0.9986, 0.3464], ["Si", 0.5031, 0.7537, 0.3466], ["Ge", 0.757, 0.5057, 0.3481], ["Si", 0.1236, 0.1264, 0.3029], ["Si", 0.3764, 0.3736, 0.3029], ["Si", 0.1236, 0.6264, 0.3029], ["Si", 0.3764, 0.8736, 0.3029], ["Si", 0.6236, 0.1264, 0.3029], ["Si", 0.8764, 0.3736, 0.3029], ["Si", 0.6236, 0.6264, 0.3029], ["Si", 0.8764, 0.8736, 0.3029], ["Si", 0.9986, 0.0014, 0.2605], ["Si", 0.2514, 0.2486, 0.2605], ["Si", 0.9986, 0.5014, 0.2605], ["Si", 0.2514, 0.7486, 0.2605], ["Si", 0.4986, 0.0014, 0.2605], ["Si", 0.7514, 0.2486, 0.2605], ["Si", 0.4986, 0.5014, 0.2605], ["Si", 0.7514, 0.7486, 0.2605], ["Ge", 0.1236, 0.3736, 0.2173], ["Si", 0.3764, 0.1264, 0.2173], ["Ge", 0.1236, 0.8736, 0.2173], ["Si", 0.3764, 0.6264, 0.2173], ["Ge", 0.6236, 0.3736, 0.2173], ["Si", 0.8764, 0.1264, 0.2173], ["Ge", 0.6236, 0.8736, 0.2173], ["Si", 0.8764, 0.6264, 0.2173], ["Si", 0.9986, 0.2486, 0.1731], ["Ge", 0.2514, 0.0014, 0.1731], ["Si", 0.9986, 0.7486, 0.1731], ["Ge", 0.2514, 0.5014, 0.1731], ["Si", 0.4986, 0.2486, 0.1731], ["Ge", 0.7514, 0.0014, 0.1731], ["Si", 0.4986, 0.7486, 0.1731], ["Ge", 0.7514, 0.5014, 0.1731], ["Si", 0.1236, 0.1264, 0.1298], ["Si", 0.3764, 0.3736, 0.1298], ["Si", 0.1236, 0.6264, 0.1298], ["Si", 0.3764, 0.8736, 0.1298], ["Si", 0.6236, 0.1264, 0.1298], ["Si", 0.8764, 0.3736, 0.1298], ["Si", 0.6236, 0.6264, 0.1298], ["Si", 0.8764, 0.8736, 0.1298], ["Si", 0.998, 0.0038, 0.0874], ["Si", 0.2527, 0.2458, 0.0844], ["Si", 0.0042, 0.4952, 0.0847], ["Si", 0.2476, 0.744, 0.0881], ["Si", 0.505, 0.9979, 0.0858], ["Si", 0.751, 0.2498, 0.0888], ["Si", 0.5005, 0.4998, 0.0883], ["Si", 0.7465, 0.7513, 0.0862], ["Ge", 0.1265, 0.3615, 0.0347], ["Si", 0.384, 0.1224, 0.0424], ["Ge", 0.1145, 0.8665, 0.0468], ["Si", 0.3724, 0.6181, 0.0453], ["Ge", 0.5994, 0.3472, 0.0473], ["Si", 0.8742, 0.1301, 0.0442], ["Ge", 0.621, 0.8696, 0.037], ["Si", 0.8642, 0.6163, 0.046], ["Si", 0.9661, 0.2623, 0.9954], ["Ge", 0.2717, 0.9655, 0.007], ["Si", 0.9771, 0.7507, 0.0066], ["Ge", 0.2943, 0.4653, 0.9919], ["Si", 0.4935, 0.2192, 0.9872], ["Ge", 0.731, 0.0364, 0.9965], ["Si", 0.4681, 0.751, 0.9997], ["Ge", 0.7397, 0.4678, 0.006], ["O", 0.0405, 0.4944, 0.9261], ["Hf", 0.8846, 0.8455, 0.6342], ["O", 0.8751, 0.884, 0.4484], ["Hf", 0.8811, 0.3793, 0.8172], ["O", 0.2209, 0.5058, 0.8382], ["O", 0.4639, 0.1831, 0.6349], ["O", 0.147, 0.6319, 0.4458], ["Hf", 0.5684, 0.7834, 0.6067], ["Hf", 0.8158, 0.9808, 0.8161], ["Hf", 0.1663, 0.4117, 0.8883], ["O", 0.9226, 0.5389, 0.797], ["O", 0.6869, 0.4786, 0.9498], ["O", 0.9676, 0.4469, 0.7073], ["Hf", 0.6543, 0.9286, 0.7198], ["O", 0.7276, 0.8452, 0.7716], ["Hf", 0.5977, 0.1804, 0.8816], ["Hf", 0.0988, 0.1507, 0.8124], ["Si", 0.2735, 0.4068, 0.8045], ["O", 0.0866, 0.7303, 0.8961], ["O", 0.5233, 0.0165, 0.7572], ["O", 0.6236, 0.4885, 0.683], ["Hf", 0.6368, 0.2029, 0.7535], ["O", 0.29, 0.0036, 0.8109], ["O", 0.2502, 0.0135, 0.6321], ["Hf", 0.5811, 0.4383, 0.8296], ["Hf", 0.3826, 0.2718, 0.6802], ["O", 0.8866, 0.8258, 0.976], ["O", 0.4894, 0.2736, 0.7291], ["O", 0.4743, 0.8526, 0.8319], ["O", 0.0093, 0.4938, 0.4865], ["Si", 0.3027, 0.6946, 0.7012], ["O", 0.8839, 0.2197, 0.6268], ["O", 0.8123, 0.6251, 0.7258], ["O", 0.5528, 0.8785, 0.6644], ["Hf", 0.1157, 0.8818, 0.8641], ["O", 0.114, 0.5495, 0.5645], ["O", 0.2116, 0.0344, 0.9611], ["O", 0.8169, 0.0094, 0.6108], ["O", 0.9866, 0.2004, 0.9493], ["O", 0.7431, 0.7661, 0.6074], ["O", 0.4685, 0.9798, 0.484], ["O", 0.5122, 0.7489, 0.5433], ["Si", 0.4921, 0.5369, 0.6662], ["Hf", 0.0044, 0.6284, 0.7135], ["O", 0.7879, 0.012, 0.9423], ["O", 0.6468, 0.6131, 0.8059], ["Si", 0.0794, 0.8567, 0.7727], ["Hf", 0.0886, 0.3102, 0.7264], ["O", 0.0147, 0.8158, 0.5877], ["Hf", 0.5986, 0.7392, 0.8536], ["O", 0.8186, 0.9211, 0.6889], ["O", 0.9907, 0.1533, 0.705], ["O", 0.7593, 0.4525, 0.8603], ["O", 0.3735, 0.8548, 0.983], ["O", 0.5224, 0.5836, 0.8733], ["Hf", 0.1318, 0.961, 0.5886], ["O", 0.4408, 0.3677, 0.9774], ["O", 0.9113, 0.1444, 0.8364], ["O", 0.1577, 0.7964, 0.8102], ["O", 0.1801, 0.6455, 0.7247], ["O", 0.03, 0.9772, 0.6471], ["Si", 0.0222, 0.6406, 0.9291], ["Hf", 0.3734, 0.8847, 0.5268], ["Hf", 0.7666, 0.4468, 0.7153], ["O", 0.301, 0.5038, 0.9349], ["O", 0.2439, 0.1964, 0.4686], ["O", 0.9107, 0.4262, 0.5548], ["O", 0.7826, 0.1833, 0.5526], ["O", 0.1127, 0.3209, 0.532], ["O", 0.5088, 0.5593, 0.4678], ["O", 0.1755, 0.1419, 0.7542], ["O", 0.784, 0.3112, 0.4702], ["O", 0.6416, 0.7979, 0.9095], ["O", 0.9969, 0.693, 0.6558], ["O", 0.7899, 0.7868, 0.8446], ["Hf", 0.8065, 0.6831, 0.7879], ["O", 0.5132, 0.6288, 0.6273], ["O", 0.0123, 0.965, 0.8013], ["Hf", 0.1285, 0.1518, 0.5113], ["O", 0.29, 0.9114, 0.8852], ["O", 0.5364, 0.3567, 0.8877], ["O", 0.7114, 0.0392, 0.8625], ["O", 0.7348, 0.7091, 0.4784], ["O", 0.1482, 0.9185, 0.7329], ["Hf", 0.8456, 0.4261, 0.9152], ["O", 0.4199, 0.4195, 0.8042], ["Si", 0.0442, 0.4502, 0.5347], ["O", 0.2272, 0.2725, 0.9179], ["Si", 0.875, 0.1283, 0.5868], ["O", 0.3438, 0.0703, 0.6987], ["O", 0.3586, 0.8167, 0.7239], ["O", 0.2397, 0.8078, 0.5719], ["Si", 0.3821, 0.9552, 0.8478], ["O", 0.937, 0.9335, 0.8834], ["O", 0.6106, 0.2423, 0.8214], ["Hf", 0.5002, 0.5007, 0.9299], ["O", 0.8706, 0.3762, 0.982], ["O", 0.2362, 0.0235, 0.5383], ["O", 0.6364, 0.1676, 0.9839], ["O", 0.0166, 0.0645, 0.4743], ["O", 0.4039, 0.4276, 0.6524], ["O", 0.7176, 0.3889, 0.7743], ["Hf", 0.7717, 0.349, 0.5299], ["O", 0.0099, 0.0926, 0.5661], ["Hf", 0.1446, 0.0615, 0.6884], ["Hf", 0.3493, 0.9756, 0.7514], ["O", 0.4624, 0.934, 0.5866], ["O", 0.7716, 0.2681, 0.7087], ["O", 0.6541, 0.4797, 0.5397], ["O", 0.0013, 0.2867, 0.7818], ["O", 0.4202, 0.605, 0.7043], ["O", 0.1229, 0.0767, 0.8732], ["O", 0.9727, 0.765, 0.7577], ["O", 0.9831, 0.3585, 0.87], ["O", 0.4415, 0.0774, 0.8675], ["O", 0.3725, 0.3818, 0.4424], ["Hf", 0.1399, 0.6861, 0.6037], ["O", 0.3, 0.7909, 0.4793], ["O", 0.2585, 0.7072, 0.6519], ["O", 0.2193, 0.2844, 0.8308], ["O", 0.6501, 0.0917, 0.6932], ["O", 0.8744, 0.6422, 0.92], ["O", 0.2188, 0.4012, 0.7569], ["Hf", 0.8333, 0.1169, 0.6756], ["O", 0.7627, 0.07, 0.7655], ["O", 0.4543, 0.1613, 0.9399], ["O", 0.508, 0.653, 0.964], ["O", 0.1965, 0.249, 0.6783], ["O", 0.6296, 0.1312, 0.4496], ["Hf", 0.9003, 0.1175, 0.9013], ["Hf", 0.6078, 0.6269, 0.5103], ["Hf", 0.287, 0.1093, 0.9136], ["O", 0.7699, 0.2497, 0.9051], ["Hf", 0.4335, 0.0144, 0.642], ["Hf", 0.8137, 0.8297, 0.9171], ["O", 0.0696, 0.6731, 0.9759]]}, "definitions": "The barrier for holes is the channel's valence edge less the insulator's, and that for electrons is the insulator's conduction edge less the channel's. By our own rule, the glass's valence edge passes over one filled level for every 20 anions, which in oxides usually puts it 0.2 to 0.7 eV under the highest, and with nitrogen can put it further. Its conduction edge passes over up to as many empty levels that are spread over fewer than ten atoms.", "run_times": ["r²SCAN and HSE06 on the channel's crystal in our DFT code (8 atoms): 120 s on 16 vCPUs (Intel Xeon).", "melt, quench and vibrations of the glass with PET-MAD, 6 runs (105 atoms): 2,193 to 2,435 s each on 4 vCPUs (AMD EPYC).", "r²SCAN relaxation of the glass in our DFT code, 6 runs (105 atoms): 224 to 977 s each on 16 vCPUs (AMD EPYC, Intel Xeon).", "levels of the glass in our DFT code, once with HSE06 and twice with dielectric-dependent PBE0, 6 runs (105 atoms): 405 to 776 s each on 16 vCPUs (AMD EPYC, Intel Xeon).", "melt and quench of the insulator on the channel with PET-MAD, 10 runs (224 atoms): 981 to 1,830 s each on 16 vCPUs (AMD EPYC).", "r²SCAN relaxation of the stack in our DFT code, 10 runs (224 atoms): 171 to 365 s each on 16 vCPUs (AMD EPYC, Intel Xeon)."]}